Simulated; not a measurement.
{"formula": "K2C3O3N3H", "space_group": "Cmcm", "property": "orbital make-up of the electronic states", "method": {"name": "r²SCAN, with Löwdin's projections of the states", "program": "our DFT code", "known_error": "In our tests on 61 crystals, our DFT code and VASP agreed within 0.05 eV on a centre and 1 point on a share nine times in ten, but another choice of orbitals often changes a share by 10 to 60% of itself, and typically moves a centre by 0.1 eV, or by 0.3 for an early metal's d and 0.7 for a metal's p."}, "notes": ["Our DFT code projects the states on free atoms' orbitals, made orthogonal by Löwdin's method, and our own script averages over energy, so counts and shares are approximate.", "A shell's centre is the mean energy of the middle 80% of its filled states, over all its element's atoms, and its marks are the means around their 10% and 90% points. Its count includes its share of the bonds, so a formally empty shell has one too.", "Energies are from the valence-band top, and states are counted down to −12 eV, or −17 for K 3p. A shell may have gaps between its marks, so its centre is a mean and needn't be a level. Weight in a distant band can pull a mark far out, and the centre too.", "The shares of the highest filled and the lowest empty state are means over any states that are degenerate with them. Those within 0.3 eV can differ, since a flatter band nearby can outweigh that state.", "The rest of the states lies in shells that aren't named, such as most elements' outer s, or in no orbital, as between the atoms. Most metals' empty p shells aren't projected on, so their neighbours' counts and shares take in part of that weight.", "The remaining notes are on the crystal's structure and ground state.", "The gap in r²SCAN is typically 20 to 30% too narrow, by our tests."], "caution": "Some of these results are doubtful; see the notes after them.", "structure": {"cell": {"a": 13.087, "b": 6.631, "c": 6.84}, "sites": [["K", "8e", 0.177, 0, 0], ["C", "4c", 0, 0.2455, 0.25], ["C", "8g", 0.0926, 0.5415, 0.25], ["O", "4c", 0, 0.0535, 0.25], ["O", "8g", 0.1726, 0.6467, 0.25], ["N", "4c", 0, 0.6402, 0.25], ["N", "8g", 0.0926, 0.3396, 0.25], ["H", "4c", 0, 0.794, 0.25]], "relaxed_in": "r²SCAN", "starting_structure": "a measured one from the Crystallography Open Database"}, "values": {"filled_shells": {"K 3p": {"electrons_per_atom": 6.0, "centre_eV": -11.48, "lower_mark_eV": -11.7, "upper_mark_eV": -11.3}, "C 2p": {"electrons_per_atom": 1.8, "centre_eV": -6.03, "lower_mark_eV": -9.8, "upper_mark_eV": -3.5}, "O 2p": {"electrons_per_atom": 4.8, "centre_eV": -2.48, "lower_mark_eV": -6.1, "upper_mark_eV": -0.3}, "N 2p": {"electrons_per_atom": 3.9, "centre_eV": -3.73, "lower_mark_eV": -9.9, "upper_mark_eV": -0.2}, "H 1s": {"electrons_per_atom": 0.5, "centre_eV": -8.1, "lower_mark_eV": -10.4, "upper_mark_eV": -4.8}}, "shares_within_0.3_eV_of_the_valence_band_top_percent": {"O 2p": 50, "N 2p": 44, "C 2p": 1, "the rest": 4}, "shares_within_0.3_eV_of_the_conduction_band_bottom_percent": {"C 2p": 57, "O 2p": 22, "N 2p": 12, "the rest": 8}, "shares_of_the_highest_filled_state_percent": {"N 2p": 55, "O 2p": 42, "C 2p": 2, "the rest": 1}, "shares_of_the_lowest_empty_state_percent": {"C 2p": 57, "O 2p": 24, "N 2p": 12, "the rest": 7}}, "ground_state": {"method": "r²SCAN", "program": "our DFT code", "energy_above_hull_meV_per_atom": 0, "magnetic_order": "none"}, "notes_on_the_results": {"notes": ["What a shell has below the lowest energy that is counted, as in the 2s bands of N, O and F, is left out, so its count can be short. That limit may run through a band here, so the marks and centres of H 1s may depend on it.", "The highest energy at which K 3p holds most of the states is −11.15 eV, and the next band begins 0.55 eV above that."]}, "run_times": {"this_property": ["Our DFT code, r²SCAN single point with density of states (24 atoms, 100 k-points, 800-point k-mesh for the density of states): 32 s on 16 vCPUs (AMD EPYC)."]}}